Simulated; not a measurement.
{"formula": "Nb4AgGaC2", "space_group": "P-6m2", "property": "optical response and colour of a metal", "method": {"name": "r²SCAN", "program": "dft", "known_error": "In our tests on 21 metals, its reflectance near 633 nm missed the measured one by 4 percentage points in the median, but by 19 to 28 in copper, TiN and AuAl₂, and in an earlier test by 38 in VN."}, "notes": ["The spectrum is that of independent particles, without local fields or spin–orbit coupling. The free electrons' damping isn't calculated, but taken as 0.1 eV. The transitions between bands are smeared by 0.1 eV, and their lifetimes, which would smooth peaks and dips, are left out.", "A reflectance is a flat surface's at normal incidence, and the colour is that of its mirror reflection in daylight. They and ε are means over polarisations. The film is free-standing and has that mean ε, and the sunlight is AM1.5G. The sphere is far smaller than the wavelength, and a value for a range is a mean over photon energy.", "The lowest plasmon is taken as the first energy at which ε₁ rises through zero with an ε₂ under 2, or under 5 if that zero is sharp. The strongest peak of energy loss can lie far higher. Over 8 eV ε₁ often grazes zero, so the plasmon can be many eV wide, and another zero could have counted. Its energy hasn't been tested against measurement."], "structure": {"cell": {"a": 3.139, "c": 13.901}, "sites": [["Nb", "2g", 0, 0, 0.3435], ["Nb", "2h", "1/3", "2/3", 0.1704], ["Ag", "1a", 0, 0, 0], ["Ga", "1d", "1/3", "2/3", 0.5], ["C", "2i", "2/3", "1/3", 0.2549]], "relaxed_in": "r²SCAN", "starting_structure": "a calculated one from the Open Quantum Materials Database"}, "values": {"unscreened_plasma_energy_of_free_electrons_eV": 3.56, "least_unscreened_plasma_energy_over_polarisations_eV": 1.81, "polarisation_of_plasmon_and_onset": "across c", "lowest_plasmon_eV": 17.88, "interband_onset_eV": null, "reflectance_percent": {"450 nm": 48, "550 nm": 46, "633 nm": 49, "650 nm": 50}, "permittivity_at_633_nm": {"ε1": 0.98, "ε2": 16}, "interband_ε2": {"0.5 eV": 60, "0.75 eV": 54, "1 eV": 44, "1.25 eV": 34, "1.5 eV": 24, "2 eV": 16, "3 eV": 16, "5 eV": 10}, "colour_CIELAB": {"L*": 74, "a*": 1, "b*": -1, "C*": 2}, "sunlight_absorbed_by_an_opaque_piece_percent": 44, "daylight_through_a_10_nm_film_percent": 27, "width_of_hyperbolic_range_eV": 0.0, "absorption_of_a_small_sphere_in_water_um2_per_um3": {"400 to 700 nm": 13, "700 to 1350 nm": 5.3}, "mean_interband_ε2_from_800_to_2500_nm": 43}, "ground_state": {"method": "r²SCAN", "program": "dft", "energy_above_hull_meV_per_atom": 106, "magnetic_order": "none"}, "notes_on_the_results": {"notes": ["The free electrons' plasma energy is 3.56 eV (4.2 across c and 1.8 along c). The plasmon is given for light polarised across c, where the crystal conducts best. That polarisation's ε₁ first rises through zero at 0.51 eV, but with an ε₂ of 50 that is too damped to count as a plasmon. The lowest zero that is sharp, or has little loss, is the plasmon at 17.88 eV.", "Up to 8 eV, the mean ε₂ of the transitions between bands has local peaks of 62 at 0.6 eV and 13 at 5.4 eV. For light polarised across c, the ε₂ of the transitions between bands is already over 1 at 0.3 eV, the lowest energy that is looked at, so no onset is given. A clear window, in which it stays under 1 just above the plasmon, is looked for only where the plasmon lies under 5 eV.", "At 633 nm, by axis, ε is −1.5 + 18i across c and 5.9 + 12i along c. Depending on the polarisation, it reflects 54% across c and 40% along c, a contrast of 14 points.", "Between 0.5 and 5 eV, a small sphere of it in water absorbs with its most prominent peak at 4.39 eV, where its cross-section for each volume is 46 μm² per μm³ and ε is −1.0 + 9.1i for the polarisation that absorbs most. The sphere's plasmon needs ε₁ near −3.5 and a small ε₂.", "From 5.74 eV to 6.81 eV, ε₁ is negative for one polarisation and positive for another, and that is the widest of several such stretches. But to count as hyperbolic it has to be larger in size than ε₂ in both, and no such range is 0.05 eV wide. Within that stretch it comes nearest at 6.64 eV, where ε is −2.4 + 8.3i across c and 2.9 + 12i along c."]}, "run_times": {"this_property": ["r²SCAN single point with independent-particle optics (8 atoms, 784 k-points, 105 bands, k·p interpolation between the k-points): 90 s on 4 vCPUs (Intel Xeon)."]}}